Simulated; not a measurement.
{"formula": "Ce4C2Br5", "space_group": "Immm", "property": "magnetic ordering temperature, exchange couplings and magnons", "method": {"name": "r²SCAN linear response, with a classical Monte Carlo", "program": "The DFT code and UppASD 6.0.2", "known_error": "Our tests had too few crystals with such spins to give its error, but a weak ferromagnet's temperature can be over ten times too high."}, "notes": ["These values belong to the calculated collinear order, which may well not be the real one, and another order would have others.", "The spins are turned slightly, with all the electrons free to relax, and the energy is mapped on E = −Σ J e·e over pairs of unit vectors, so a positive J favours parallel spins.", "The response is on a k-mesh of 180 points, with 232 empty bands and a smearing of 0.1 eV.", "The Curie–Weiss temperature is much rougher than an ordering temperature, and can have the wrong sign where couplings compete.", "An element's sites are numbered as they come in the structure.", "The remaining notes are on the crystal's structure and ground state.", "r²SCAN leaves the 4f electron of trivalent Ce at the Fermi level, which can make an insulator a metal. A partly filled 4f shell has several states in r²SCAN, and a calculation can end in one that is up to 0.1 eV per atom above the lowest.", "Without a U, r²SCAN+rVV10 can turn an insulating oxide or halide with moments into a metal.", "r²SCAN+rVV10 can give a metal moments that are too large, or that the real one lacks, and can choose the wrong order."], "caution": "Some of these results are doubtful; see the notes after them.", "values": {"curie_temperature_K": null}, "structure": {"cell": {"a": 3.927, "b": 8.184, "c": 17.933}, "sites": [["Ce", "4g", 0, 0.2972, 0], ["Ce", "4i", 0, 0, 0.3327], ["C", "4i", 0, 0, 0.4603], ["Br", "2b", 0, 0.5, 0.5], ["Br", "8l", 0, 0.2181, 0.1656]], "relaxed_in": "r²SCAN+rVV10", "starting_structure": "a calculated one from the Materials Project"}, "ground_state": {"method": "r²SCAN+rVV10", "program": "dft", "energy_above_hull_meV_per_atom": 0, "magnetic_order": "ferromagnetic", "kind_of_order_is_decided_in_this_method": false}, "notes_on_the_results": {"notes": ["Because of the f moments of Ce, none of the figures below is given as a value.", "An oxide or a halide without a gap is often a false metal, whose couplings can be far from the real crystal's.", "In this calculation it is a metal. Its spins are Ce1 1.04 and Ce2 1.24 μB, with what they induce around them. Spin–orbit coupling is left out, and the functional describes the f moments of Ce badly, so what follows may be far from the truth.", "The chief couplings in meV, each with the first atom's number of such neighbours: Ce1–Ce1 +8.3 (1 at 3.32 Å), +1.5 (2 at 3.93 Å), +1.1 (1 at 5.14 Å), −0.6 (1 at 5.14 Å); Ce2–Ce2 +10.1 (2 at 3.93 Å), +0.21 (4 at 5.42 Å); Ce1–Ce2 −1.3 to −0.5 (4 at 3.95 Å), −0.9 (4 at 6.82 Å). They are chosen by strength, number and nearness, and the strongest left out is Ce2–Ce2 +2.0 (1 at 7.17 Å), +1.3 (1 at 7.17 Å).", "All of one atom's couplings add up to: Ce1 +3.97, Ce2 +18.1 meV. The model fades them out between 7 and 14 Å, and each sum is of the faded ones, though the chief couplings are given whole.", "Cooled in UppASD, the model ends in a spiral or canted state, 7.9 meV per spin below this order. That gain is 58.8% of the cooled state's energy. In that state the Ce1–Ce2 pairs at 3.95 Å that are parallel in this order have a mean cosine of −1.00, and the Ce1–Ce2 pairs at 6.82 Å that are parallel in this order have a mean cosine of −1.00.", "In a classical Monte Carlo (UppASD) the cooled state orders at 57 K, against 114 K in mean field. That state isn't the collinear order that was calculated. Couplings from small turns may not hold so far from the calculated order, so they suggest only that turning some spins would lower it. In one direction its order has next to no stiffness, since its layers or chains are hardly coupled or since couplings cancel, and a lone layer or chain of such spins never quite orders. So the Monte Carlo's figure is only an estimate: the temperature at which the order spreads across the finite sample that was simulated, or across one of its layers. Whether and where the real crystal orders would depend on its anisotropy and on quantum fluctuations, which are left out. The Curie–Weiss temperature is +48 K.", "The remaining notes are on the crystal's structure and ground state.", "One compound that might be among its lowest competing phases, Ce₁₂C₆Br₁₇ (structure by analogy, space group C2/c, with 70 atoms in its primitive cell), went uncalculated, so the energy above the hull may be too low.", "The magnetic order is undecided, since the lowest states are too close to rank with confidence."]}, "run_times": {"this_property": ["r²SCAN single point (22 atoms, 36 k-points, spin-polarised, light settings): 5.6 min on 16 vCPUs (AMD EPYC).", "r²SCAN single point with exchange couplings (22 atoms, 180 k-points, spin-polarised): 2.0 h on 32 vCPUs (AMD EPYC).", "UppASD, classical Heisenberg Monte Carlo temperature scan with the model's ground state (8 spins and 636 couplings per cell, supercells of some thousands of spins): 79 s on 16 vCPUs (AMD EPYC).", "Together these used 67 vCPU-hours."]}}